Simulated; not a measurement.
{"formula": "Ti2GeC", "space_group": "P6_3/mmc", "property": "the elastic constants, and the bulk, shear and Young's moduli", "method": {"name": "small strains, starting from the crystal as relaxed in revTPSS", "program": "VASP 6.6.1", "run_in": "revTPSS", "as_run": ["VASP strained the relaxed crystal, in revTPSS."], "in_general": "The cell is strained slightly along each independent direction, its atoms are relaxed, and the elastic constants are read from the stresses, in the ground state's own method and magnetic order. The moduli are Hill's means for a dense polycrystal at 0 K. They say how a perfect crystal gives at first, and nothing of when it yields or breaks. Our DFT code, VASP or ABINIT gives the forces and stresses, and our own scripts fit the constants to them. Outside our DFT code they also relax the atoms, and they correct VASP's stress for its cutoff."}, "notes": ["VASP strained the relaxed crystal, in revTPSS."], "structure": {"cell": {"a": 3.065, "c": 12.892}, "sites": [["Ti", "4f", "1/3", "2/3", 0.59], ["Ge", "2c", "1/3", "2/3", 0.25], ["C", "2a", 0, 0, 0]], "relaxed_in": "revTPSS", "starting_structure": "a calculated one from the Materials Project"}, "values": {"bulk_modulus_in_GPa": 168, "shear_modulus_in_GPa": 118, "Young's_modulus_in_GPa": 286}, "notes_on_the_results": {"notes": ["Elastic constants in GPa (atoms relaxed under strains of about 2%, x along a and y in the plane of a and b): C₁₁ = 307, C₁₂ = 80.7, C₁₃ = 107, C₃₃ = 314, C₄₄ = 134.", "A polycrystal, by Hill's mean: bulk modulus 168 GPa, shear modulus 118 GPa, Young's modulus 286 GPa, Poisson's ratio 0.22."]}, "run_times": {"this_calculation": ["The learned potential PET-OMat, finite-difference Hessian to precondition DFT's relaxation, 4 runs (8 atoms): 10 to 11 s each on 4 vCPUs (AMD EPYC), summing to 42 s.", "VASP, revTPSS relaxation in a fixed cell for the elastic constants, 2 runs (8 atoms, 2,904 k-points): 7.6 min (3 steps) and 11 min (4 steps) on 16 vCPUs.", "VASP, revTPSS relaxation in a fixed cell for the elastic constants, 2 runs (8 atoms, 2,904 k-points, 3 steps): 39 to 43 min each on 32 vCPUs (AMD EPYC).", "Together these used 49 vCPU-hours."]}}